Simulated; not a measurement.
{"formula": "CsBiGeS4", "space_group": "P2_1/c", "property": "relaxed structure and ground state", "method": {"name": "r²SCANh", "program": "dft", "in_general": "The crystal is relaxed with density functional theory in a plane-wave PAW code, using r²SCANh, a hybrid of r²SCAN with a tenth of exact exchange, with spin. DFT starts from a learned potential's guess (PET-MAD or PET-OMat) where that lies near the starting structure, and from the starting structure too where the guess goes far. A few collinear magnetic orders are tried wherever a moment survives, and the relaxation keeps the starting symmetry unless such an order lowers it. All this is at 0 K, for perfectly ordered crystals, without zero-point energy, spin–orbit coupling, a Hubbard U or long-range dispersion forces. Here r²SCAN relaxes each crystal first and searches its magnetic orders. r²SCANh then relaxes it again on a coarser k-mesh, and its energy is corrected to the usual mesh by the change that r²SCAN shows between the two. That leaves an error of about 2 meV per atom in an insulator, and up to 20 in a metal. Where both functionals give a crystal no moments and a gap of over 0.15 eV, and r²SCAN shows that the coarser mesh displaces its structure, that is corrected in the same way.", "caveats": ["Spin–orbit coupling, which is left out, may narrow this gap. In our tests on 266 insulators with bismuth, pooled over methods from PBE and r²SCAN to hybrids and G₀W₀, it took 0.45 eV off the gap in the median, and up to 1.7."]}, "structure": {"cell": {"a": 6.639, "b": 7.006, "c": 19.267, "beta": 111.39}, "sites": [["Cs", "4e", 0.2202, 0.2458, 0.4663], ["Bi", "4e", 0.3167, 0.6832, 0.2766], ["Ge", "4e", 0.1229, 0.2223, 0.6619], ["S", "4e", 0.1534, 0.1641, 0.7795], ["S", "4e", 0.2216, 0.7437, 0.406], ["S", "4e", 0.2918, 0.522, 0.1377], ["S", "4e", 0.3025, 0.0197, 0.1509]], "relaxed_in": "r²SCANh", "starting_structure": "a measured one from the Crystallography Open Database", "before_relaxation": {"space_group": "P2_1/c", "cell": {"a": 6.547, "b": 6.928, "c": 18.888, "beta": 110.17}, "sites": [["Cs", "4e", 0.2272, 0.2452, 0.4649], ["Bi", "4e", 0.3212, 0.6867, 0.2776], ["Ge", "4e", 0.1243, 0.2187, 0.6595], ["S", "4e", 0.1519, 0.1623, 0.779], ["S", "4e", 0.2212, 0.7455, 0.409], ["S", "4e", 0.2991, 0.5276, 0.1351], ["S", "4e", 0.3047, 0.0183, 0.148]]}}, "values": {"volume_Å3_per_atom": 29.8, "density_g_per_cm3": 4.32, "formation_energy_eV_per_atom": -0.783, "band_gap_eV": 2.89, "least_direct_gap_eV": 3.0, "magnetic_order": "none"}, "measured": ["Measured at 153 K: a = 6.547 Å, b = 6.928 Å, c = 18.888 Å and β = 110.17° (Yao et al., Inorganic Chemistry, 2002; COD 4319065). The relaxed volume is 3.8% larger. In the measured cell, the relaxed fractional coordinates put every atom within 0.09 Å of its measured place."], "notes_on_the_results": {"notes": ["Relaxed CsBiGeS₄: space group P2_1/c, 28 atoms in the primitive cell, 29.80 Å³ per atom, 4.32 g/cm³", "Neighbours: Cs has 8 S at 3.52 to 3.89 Å [1 more S at 4.47 Å]. Bi has 6 S at 2.66 to 3.36 Å [1 more S at 3.46 Å]. Ge has 4 S (2 at 2.19, 1 at 2.22 and 1 at 2.24 Å) [GeS₄ tetrahedron, angles 102 to 118°]. S1 has 1 Ge at 2.24 Å, 2 Bi at 2.67 and 3.10 Å and 1 Cs at 3.52 Å. S2 has 1 Ge at 2.19 Å, 1 Bi at 2.82 Å (Ge–S–Bi 91°) and 3 Cs (1 at 3.63, 1 at 3.68 and 1 at 3.71 Å). S3 has 1 Ge at 2.19 Å, 1 Bi at 2.85 Å (Ge–S–Bi 88°) and 2 Cs at 3.61 and 3.68 Å. S4 has 1 Ge at 2.22 Å, 2 Bi at 2.66 and 3.36 Å and 2 Cs at 3.77 and 3.89 Å. The shortest Bi–Ge distance is 3.53 Å.", "Formation energy: −0.783 eV per atom, from bcc Cs (space group Im-3m), rhombohedral Bi (space group R-3m), Ge (space group Fd-3m) and orthorhombic S₈ (space group Fddd).", "Magnetism: no moments.", "r²SCAN had relaxed the crystal to 29.72 Å³ per atom.", "Band gap (r²SCANh): 2.89 eV, indirect, from a point near k = (0.28, 0.16, 0.11) to the zone-boundary point k = (0.5, 0, −1). At their nearest, the two edges' k-points lie 0.25 Å⁻¹ apart. The least direct gap is 3.00 eV, at a point near k = (0.5, 0.08, −1). Spin–orbit coupling, which is left out, may narrow this gap. In our tests on 266 insulators with bismuth, pooled over methods from PBE and r²SCAN to hybrids and G₀W₀, it took 0.45 eV off the gap in the median, and up to 1.7. On this structure r²SCAN's gap is 2.35 eV, and its least direct gap is 2.47 eV. Here k is in the reciprocal axes of the conventional cell."]}, "run_times": {"this_calculation": ["r²SCAN single point, 3 runs (28 atoms): from 11 s (12 k-points, spin-polarised) to 20 s (60 k-points) on 16 vCPUs, summing to 50 s.", "r²SCAN single point (28 atoms, 9 k-points): 14 s on 4 vCPUs (Intel Xeon).", "r²SCAN relaxation (28 atoms, 12 k-points, 9 steps): 24 s on 16 vCPUs (Intel Xeon).", "r²SCANh relaxation (28 atoms, 9 k-points, 8 steps): 56 s on 32 vCPUs (AMD EPYC).", "r²SCAN single point with band energies, 3 runs (28 atoms, 12 k-points): from 15 s (bands at 23 k-points) to 74 s (bands at 58 k-points) on 16 vCPUs (AMD EPYC), summing to 1.9 min.", "r²SCANh single point with band energies (28 atoms, 12 k-points, bands at 3 k-points): 40 s on 32 vCPUs (Intel Xeon).", "Together these used 1.7 vCPU-hours."]}}